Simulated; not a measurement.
{"material": "amorphous SiO₂/largely crystalline HfO₂ with an oxide layer of 75% La and 25% Ba", "family": "dipole layers between amorphous silica and largely crystalline hafnia", "design": {"dopant": "La", "codopant": "Ba", "share": 25}, "added_cations_1e14_per_cm2": {"Ba": 1.81, "La": 5.44}, "method": "Learned potentials made this structure. NEP89 quenched the two films, and PET-MAD relaxed them, and then, with every mass set to 25 u, melted the middle of the stack at 5000 K, held it at 3200 K for 4.5 ps, cooled it to 1400 K in 9 ps and then to 100 K, and relaxed it. r²SCAN at 500 eV (PAW, Γ point, dipole correction) then relaxed it for up to 12 steps, towards 0.12 eV/Å. Atoms tagged 0 stayed where the potentials put them, and those tagged 2 moved as one body. The undoped stacks' and crystalline oxides' values were calculated beforehand in the DFT code, with the same PAW files. A threshold shift is the vacuum step of a blank, which is the same stack with a layer of HfO₂, less this stack's.", "check_against_measurements": "This method missed its check: for six elements, differences between mean shifts were 0.32 V off, where 0.25 was allowed and predicting no change gives 0.44. That supports a large change's direction, and not its size. The other quantities are unchecked. No measured shift was compared for Ba.", "limits": "There is no silicon channel, gate metal or fixed charge, and the layer was put at the interface by hand. The potentials have no explicit long-range electrostatics. PET-MAD's energies favour large dipoles more than r²SCAN's do, so it probably exaggerates differences between layers. The slab's free faces can set its gap. The melt's height is fixed by an assumed volume for each oxide, which the added thickness mostly repeats.", "note": "This is one small glass. Its step scatters from glass to glass by 0.6 to 1.2 V, depending on the layer, so only the mean of many is a prediction. A state's shares are as the DFT code divides it among the atoms, and another division would give other shares.", "zero_of_the_shifts": "The blank only adds HfO₂ to HfO₂, which should shift nothing, yet its vacuum step lies 0.26 ± 0.05 V from that of the stack with no layer, for an unknown cause. So the zero of these shifts is unsure by about that much, and those from the blank were mostly more negative than the measured ones.", "threshold_shift_of_all_cells_V": {"mean": -0.888, "standard_error": 0.074, "cells": 128, "mean_from_the_stack_with_no_layer": -0.624}, "r2SCAN": {"vacuum_step_hafnia_less_silica_eV": -0.867, "slab_gap_eV": 4.228, "highest_filled_state_shares": {"Si": 0.04, "O": 0.92, "Hf": 0.01, "La": 0.02, "Ba": 0.02}, "lowest_empty_state_shares": {"Si": 0.01, "O": 0.07, "Hf": 0.0, "La": 0.92, "Ba": 0.0}, "threshold_shift_V": -0.916, "largest_force_left_eV_per_angstrom": 0.052, "dopants": {"Ba": {"effective_coordination_number": 5.31, "oxygen_bond_angstrom": 2.655, "share_of_its_oxygens_on_Si": 0.5, "share_of_its_oxygens_on_Hf": 0.58}, "La": {"effective_coordination_number": 5.07, "oxygen_bond_angstrom": 2.414, "share_of_its_oxygens_on_Si": 0.43, "share_of_its_oxygens_on_Hf": 0.6}}, "Si_O_Si_bridges": 39, "oxygens_on_one_Si": 18, "O_O_bonds": 0}, "structure_from_the_learned_potentials": {"cell_angstrom": [10.5, 10.5, 30.0], "elements": "Si Si Si O O Si O Si O O O O O Si O Si O Si O O O Si O O Si O O O O O Si Si Si O Si Si O Si O O O O Si O Si O O O O O Si Si O O O Si Si O O O Si O O Si O O O O O O O O O O Hf O Hf Hf Hf O O Hf O O O O O O Hf Hf O Hf Hf O O Hf Hf O O Hf Hf Hf O O O Hf O Hf O Hf Hf O O O O O Hf O O Hf O O O O O O O O O O Hf O O O O O Hf O O Hf O O O Hf La O Ba O O La O O O O La Ba La O O O O La La", "tags": "0111111110000101010111011111001000110011111001111100000000010000100101112111222211211221122121221212212121112212111211221111212112112221212222211111111111111111111", "positions_angstrom": [[6.223, 4.49, 6.723], [5.143, 4.308, 9.38], [8.484, 2.732, 11.011], [4.584, 3.645, 13.09], [9.579, 6.653, 13.341], [2.534, 5.454, 9.827], [1.061, 4.937, 9.41], [6.917, 5.555, 11.32], [7.466, 7.077, 10.899], [4.187, 0.811, 6.072], [7.568, 8.087, 6.174], [6.368, 3.982, 8.251], [7.666, 4.291, 5.975], [4.404, 4.309, 14.573], [9.73, 7.758, 7.655], [4.138, 9.595, 11.447], [4.166, 2.169, 8.266], [7.838, 9.435, 16.015], [9.373, 4.705, 7.909], [8.636, 1.98, 12.422], [4.636, 9.783, 12.956], [0.367, 3.893, 16.267], [4.89, 8.663, 6.527], [0.686, 3.294, 14.804], [10.297, 8.056, 12.899], [3.206, 5.44, 14.539], [0.34, 7.877, 11.317], [6.908, 9.623, 10.742], [3.679, 10.112, 8.366], [10.27, 10.38, 7.383], [7.426, 0.094, 9.499], [9.988, 9.17, 8.396], [6.169, 7.696, 6.983], [6.127, 0.39, 8.548], [6.378, 8.07, 10.209], [3.652, 3.457, 11.766], [9.416, 6.224, 5.625], [9.2, 7.764, 6.12], [9.856, 3.196, 10.257], [2.897, 4.936, 11.355], [3.92, 3.124, 15.639], [0.383, 5.514, 15.968], [1.573, 8.335, 10.361], [8.571, 9.499, 9.074], [10.389, 3.931, 8.922], [4.866, 8.271, 10.756], [7.866, 1.54, 10.034], [5.68, 5.557, 10.258], [3.704, 4.904, 8.816], [6.912, 9.006, 14.742], [9.216, 4.729, 6.279], [3.746, 9.859, 6.746], [6.428, 7.874, 8.606], [5.076, 3.48, 6.117], [2.205, 9.547, 6.205], [0.645, 10.102, 6.049], [0.906, 2.618, 6.38], [0.977, 9.071, 9.017], [0.717, 1.18, 5.577], [4.735, 3.202, 10.527], [3.995, 2.358, 6.646], [5.842, 6.102, 6.684], [2.51, 2.918, 6.254], [4.596, 0.791, 9.029], [4.472, 0.504, 10.612], [0.59, 2.769, 8.0], [10.373, 3.712, 5.703], [2.435, 7.06, 9.858], [10.183, 8.895, 5.354], [6.596, 5.662, 12.845], [8.103, 0.564, 15.91], [1.313, 8.193, 16.849], [9.815, 4.567, 22.824], [9.53, 8.285, 18.692], [8.151, 1.834, 17.531], [4.596, 6.308, 20.965], [1.066, 0.432, 23.117], [6.315, 8.34, 24.213], [2.811, 3.094, 24.216], [6.315, 9.814, 22.824], [6.774, 0.815, 18.681], [9.816, 1.74, 20.514], [6.315, 1.842, 22.631], [3.411, 8.852, 19.279], [6.08, 8.762, 19.689], [4.563, 1.797, 24.589], [1.065, 1.802, 24.589], [3.323, 3.586, 19.693], [4.972, 9.274, 17.994], [9.815, 3.096, 24.216], [2.816, 9.817, 22.83], [9.885, 7.087, 20.479], [6.312, 3.093, 24.215], [6.877, 3.361, 17.724], [1.065, 7.05, 24.589], [9.818, 8.345, 24.218], [10.113, 7.122, 17.015], [2.815, 1.844, 22.63], [7.105, 9.113, 17.428], [4.565, 0.43, 23.115], [4.563, 5.679, 23.109], [7.955, 9.651, 19.388], [6.318, 7.091, 22.627], [4.46, 0.983, 20.893], [8.061, 1.798, 24.587], [8.162, 4.811, 18.418], [0.844, 3.06, 20.423], [2.672, 1.843, 20.45], [8.066, 7.048, 24.582], [1.064, 5.684, 23.113], [6.503, 7.005, 20.561], [1.061, 4.244, 24.642], [1.56, 3.583, 17.37], [1.025, 0.574, 20.918], [8.567, 3.04, 19.594], [4.564, 4.239, 24.637], [1.514, 4.573, 19.29], [1.125, 5.801, 20.994], [9.821, 1.847, 22.632], [2.816, 8.343, 24.216], [2.526, 9.337, 11.23], [4.248, 0.197, 16.797], [8.334, 5.987, 16.816], [8.101, 0.606, 20.977], [8.063, 4.24, 24.638], [8.188, 5.76, 20.934], [9.817, 9.817, 22.829], [8.233, 8.294, 20.843], [2.412, 1.201, 18.546], [6.314, 4.564, 22.824], [2.805, 7.31, 20.465], [1.221, 8.009, 13.748], [4.566, 7.046, 24.582], [2.814, 7.094, 22.629], [9.826, 7.096, 22.63], [2.431, 2.497, 12.04], [8.064, 5.679, 23.111], [1.011, 8.304, 20.49], [2.812, 4.567, 22.827], [8.065, 0.429, 23.116], [4.567, 9.487, 24.64], [8.064, 9.489, 24.641], [1.067, 9.493, 24.646], [2.924, 1.693, 16.625], [1.197, 5.36, 13.591], [7.686, 4.147, 11.008], [0.71, 1.167, 13.221], [1.893, 0.497, 15.522], [9.135, 8.47, 15.891], [2.959, 8.816, 15.191], [4.5, 7.906, 16.732], [2.557, 6.207, 18.856], [9.377, 9.406, 12.971], [9.476, 3.355, 16.966], [7.259, 10.476, 13.023], [4.532, 5.277, 17.502], [6.18, 2.346, 20.293], [5.706, 4.993, 15.226], [9.498, 0.626, 18.713], [6.546, 5.822, 18.954], [10.133, 5.692, 18.797], [7.413, 6.52, 14.681], [1.167, 9.694, 18.622]]}, "structure_after_r2SCAN": {"cell_angstrom": [10.5, 10.5, 30.0], "elements": "Si Si Si O O Si O Si O O O O O Si O Si O Si O O O Si O O Si O O O O O Si Si Si O Si Si O Si O O O O Si O Si O O O O O Si Si O O O Si Si O O O Si O O Si O O O O O O O O O O Hf O Hf Hf Hf O O Hf O O O O O O Hf Hf O Hf Hf O O Hf Hf O O Hf Hf Hf O O O Hf O Hf O Hf Hf O O O O O Hf O O Hf O O O O O O O O O O Hf O O O O O Hf O O Hf O O O Hf La O Ba O O La O O O O La Ba La O O O O La La", "tags": "0111111110000101010111011111001000110011111001111100000000010000100101112111222211211221122121221212212121112212111211221111212112112221212222211111111111111111111", "positions_angstrom": [[6.223, 4.49, 6.723], [5.169, 4.327, 9.383], [8.506, 2.764, 11.017], [4.655, 3.751, 13.017], [9.656, 6.805, 13.388], [2.547, 5.439, 9.791], [1.066, 4.94, 9.383], [6.961, 5.586, 11.299], [7.52, 7.078, 10.825], [4.187, 0.811, 6.072], [7.568, 8.087, 6.174], [6.368, 3.982, 8.251], [7.666, 4.291, 5.975], [4.523, 4.445, 14.491], [9.73, 7.758, 7.655], [4.14, 9.582, 11.444], [4.166, 2.169, 8.266], [8.156, 9.61, 15.904], [9.373, 4.705, 7.909], [8.708, 2.1, 12.46], [4.53, 9.746, 12.983], [0.629, 4.02, 16.158], [4.89, 8.663, 6.527], [0.871, 3.439, 14.674], [10.399, 8.167, 12.882], [3.367, 5.604, 14.416], [0.397, 7.829, 11.306], [6.906, 9.612, 10.733], [3.679, 10.112, 8.366], [10.27, 10.38, 7.383], [7.419, 0.088, 9.505], [9.988, 9.17, 8.396], [6.169, 7.696, 6.983], [6.127, 0.39, 8.548], [6.392, 8.066, 10.208], [3.713, 3.447, 11.732], [9.416, 6.224, 5.625], [9.2, 7.764, 6.12], [9.871, 3.178, 10.242], [2.901, 4.893, 11.306], [4.079, 3.248, 15.548], [0.697, 5.637, 15.896], [1.598, 8.314, 10.331], [8.571, 9.499, 9.074], [10.389, 3.931, 8.922], [4.892, 8.249, 10.792], [7.859, 1.506, 10.132], [5.686, 5.573, 10.275], [3.73, 4.896, 8.795], [7.165, 9.204, 14.67], [9.216, 4.729, 6.279], [3.746, 9.859, 6.746], [6.428, 7.874, 8.606], [5.076, 3.48, 6.117], [2.205, 9.547, 6.205], [0.645, 10.102, 6.049], [0.906, 2.618, 6.38], [0.977, 9.071, 9.017], [0.717, 1.18, 5.577], [4.804, 3.191, 10.499], [3.995, 2.358, 6.646], [5.842, 6.102, 6.684], [2.51, 2.918, 6.254], [4.596, 0.791, 9.029], [4.507, 0.482, 10.612], [0.59, 2.769, 8.0], [10.373, 3.712, 5.703], [2.463, 7.046, 9.816], [10.183, 8.895, 5.354], [6.71, 5.738, 12.828], [8.437, 0.727, 15.822], [1.612, 8.283, 16.765], [10.165, 4.655, 22.697], [9.853, 8.394, 18.578], [8.476, 1.984, 17.46], [4.945, 6.396, 20.827], [1.416, 0.52, 22.99], [6.665, 8.429, 24.087], [3.161, 3.182, 24.089], [6.665, 9.902, 22.698], [7.114, 0.937, 18.569], [10.168, 1.844, 20.392], [6.664, 1.93, 22.504], [3.755, 8.894, 19.13], [6.417, 8.897, 19.568], [4.913, 1.886, 24.462], [1.415, 1.89, 24.462], [3.658, 3.67, 19.539], [5.303, 9.326, 17.833], [10.164, 3.184, 24.089], [3.166, 9.905, 22.703], [10.225, 7.194, 20.356], [6.662, 3.181, 24.089], [7.162, 3.507, 17.726], [1.415, 7.138, 24.463], [10.168, 8.433, 24.091], [10.395, 7.27, 16.876], [3.165, 1.933, 22.504], [7.435, 9.248, 17.311], [4.914, 0.519, 22.989], [4.912, 5.767, 22.982], [8.288, 9.761, 19.277], [6.668, 7.179, 22.5], [4.794, 1.081, 20.776], [8.41, 1.886, 24.46], [8.487, 4.968, 18.328], [1.195, 3.165, 20.335], [3.016, 1.951, 20.336], [8.416, 7.136, 24.456], [1.414, 5.772, 22.986], [6.84, 7.143, 20.435], [1.411, 4.333, 24.516], [1.792, 3.632, 17.262], [1.368, 0.669, 20.794], [8.936, 3.148, 19.464], [4.913, 4.327, 24.51], [1.809, 4.662, 19.158], [1.458, 5.886, 20.867], [10.171, 1.935, 22.505], [3.165, 8.431, 24.089], [2.547, 9.336, 11.16], [4.54, 0.267, 16.68], [8.634, 6.11, 16.687], [8.458, 0.706, 20.858], [8.413, 4.328, 24.511], [8.52, 5.851, 20.78], [10.167, 9.905, 22.702], [8.571, 8.401, 20.734], [2.736, 1.29, 18.452], [6.664, 4.652, 22.697], [3.145, 7.377, 20.326], [1.332, 8.163, 13.697], [4.916, 7.134, 24.456], [3.163, 7.182, 22.502], [10.175, 7.184, 22.503], [2.577, 2.4, 11.989], [8.413, 5.767, 22.984], [1.357, 8.384, 20.375], [3.161, 4.655, 22.7], [8.414, 0.517, 22.989], [4.917, 9.576, 24.514], [8.413, 9.577, 24.515], [1.417, 9.581, 24.519], [3.198, 1.755, 16.536], [1.328, 5.519, 13.508], [7.705, 4.168, 10.962], [0.836, 1.208, 13.261], [2.114, 0.574, 15.494], [9.443, 8.649, 15.761], [3.22, 8.885, 15.062], [4.875, 7.958, 16.566], [2.885, 6.265, 18.73], [9.528, 9.545, 12.85], [9.722, 3.526, 16.843], [7.447, 10.611, 12.932], [4.877, 5.282, 17.49], [6.523, 2.446, 20.174], [5.848, 5.069, 15.157], [9.834, 0.749, 18.585], [6.904, 6.066, 18.777], [10.464, 5.807, 18.671], [7.48, 6.664, 14.684], [1.493, 9.794, 18.521]]}, "run_times": ["melt and quench of 2 cells with the learned potential PET-MAD, 64 runs (163 atoms): 2,052 to 6,384 s each on 4 vCPUs (AMD EPYC, Intel Xeon).", "r²SCAN relaxation, 128 runs (163 atoms): 150 to 1,364 s each on 16 vCPUs (AMD EPYC, Intel Xeon).", "HSE06 single point, 4 runs (163 atoms): 572 to 714 s each on 16 vCPUs (AMD EPYC)."]}